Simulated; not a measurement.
{"formula": "Ba2CoTeO6", "space_group": "C2/m", "property": "electric field gradients and quadrupole couplings", "method": {"name": "r²SCAN+U (U = 2.3 eV on Co)", "program": "dft", "known_error": "In our tests on 74 crystals, none a known magnet or with a U, 83 quadrupole couplings lay typically 10% from the measured ones, but small ones can be far off, and in four salts with nearly degenerate d orbitals Fe's Mössbauer splittings were mostly 1.6 to 3 times too large."}, "notes": ["The gradients are for atoms at rest. Vzz is the tensor's principal value of largest size. A coupling is the size of eQVzz/h, for the isotope's tabulated quadrupole moment Q (Stone, IAEA, INDC(NDS)-0833, 2021). A site's number counts its element's sites in the structure's order.", "Spin–orbit coupling is left out, which can move the gradients at and beside Te. In our tests it moved some heavy elements' by next to nothing, and Bi's in Bi₂Se₃ by over half.", "The gradients are those of the magnetic state, whose order, uneven filling of the orbitals or slight distortion can give a site a gradient or an asymmetry that the structure's symmetry forbids. Where it makes a site's atoms differ, the largest is given. An NQR line leaves out the hyperfine field of that order, which would split it.", "The remaining notes are on the crystal's structure and ground state.", "In our tests on oxides, the gap in r²SCAN with a U missed measured ones by 0.5 eV on average, and was about as often too wide as too narrow.", "r²SCAN+U can choose the wrong magnetic order, or give one to a crystal that really has none.", "With a U, an order of the d orbitals can distort a crystal far more than it really does."], "caution": "The crystal's structure or ground state is in some doubt; see the notes after the results.", "values": {"sites": {"Ba1": {"Vzz_1e21_V_per_m2": 2.29, "asymmetry": 0.12, "isotope": "137Ba", "quadrupole_coupling_size_MHz": 13.1, "highest_NQR_line_MHz": 6.56}, "Ba2": {"Vzz_1e21_V_per_m2": 4.69, "asymmetry": 0.08, "isotope": "137Ba", "quadrupole_coupling_size_MHz": 26.8, "highest_NQR_line_MHz": 13.4}, "Ba3": {"Vzz_1e21_V_per_m2": 0.24, "asymmetry": 0.23, "isotope": "137Ba", "quadrupole_coupling_size_MHz": 1.39, "highest_NQR_line_MHz": 0.701}, "Co1": {"Vzz_1e21_V_per_m2": 7.66, "asymmetry": 0.08, "Vzz_axis": "along c", "isotope": "59Co", "quadrupole_coupling_size_MHz": 77.8, "highest_NQR_line_MHz": 16.7}, "Co2": {"Vzz_1e21_V_per_m2": 8.89, "asymmetry": 0.55, "Vzz_axis": "at 52° to its shortest bond (to O)", "isotope": "59Co", "quadrupole_coupling_size_MHz": 90.3, "highest_NQR_line_MHz": 18.8}, "Te1": {"Vzz_1e21_V_per_m2": 1.07, "asymmetry": 0.4}, "Te2": {"Vzz_1e21_V_per_m2": -0.65, "asymmetry": 0.07}, "O1": {"Vzz_1e21_V_per_m2": 12.2, "asymmetry": 0.06, "isotope": "17O", "quadrupole_coupling_size_MHz": 7.54, "highest_NQR_line_MHz": 2.26}, "O2": {"Vzz_1e21_V_per_m2": 12.5, "asymmetry": 0.03, "isotope": "17O", "quadrupole_coupling_size_MHz": 7.71, "highest_NQR_line_MHz": 2.31}, "O3": {"Vzz_1e21_V_per_m2": 9.72, "asymmetry": 0.43, "isotope": "17O", "quadrupole_coupling_size_MHz": 6.02, "highest_NQR_line_MHz": 1.75}, "O4": {"Vzz_1e21_V_per_m2": 11.9, "asymmetry": 0.06, "isotope": "17O", "quadrupole_coupling_size_MHz": 7.36, "highest_NQR_line_MHz": 2.21}, "O5": {"Vzz_1e21_V_per_m2": 12.4, "asymmetry": 0.04, "isotope": "17O", "quadrupole_coupling_size_MHz": 7.67, "highest_NQR_line_MHz": 2.3}, "O6": {"Vzz_1e21_V_per_m2": 9.53, "asymmetry": 0.39, "isotope": "17O", "quadrupole_coupling_size_MHz": 5.9, "highest_NQR_line_MHz": 1.72}}}, "structure": {"cell": {"a": 10.09, "b": 5.801, "c": 14.312, "beta": 90.14}, "sites": [["Ba", "4i", 0.0008, 0, 0.7508], ["Ba", "4i", 0.3303, 0, 0.3998], ["Ba", "4i", 0.3334, 0, 0.0887], ["Co", "2a", 0, 0, 0], ["Co", "4i", 0.3359, 0, 0.6487], ["Te", "2c", 0, 0, 0.5], ["Te", "4i", 0.3334, 0, 0.8403], ["O", "4i", 0.1601, 0, 0.5738], ["O", "4i", 0.1739, 0, 0.9141], ["O", "4i", 0.4857, 0, 0.7577], ["O", "8j", 0.073, 0.2343, 0.4195], ["O", "8j", 0.0884, 0.2611, 0.084], ["O", "8j", 0.2416, 0.2716, 0.2445]], "relaxed_in": "r²SCAN+U (U = 2.3 eV on Co)", "starting_structure": "a calculated one from the Open Quantum Materials Database"}, "ground_state": {"method": "r²SCAN+U", "program": "dft", "energy_above_hull_meV_per_atom": 0, "magnetic_order": "antiferromagnetic"}, "notes_on_the_results": {"notes": ["By Löwdin's projections, Co1's d orbitals hold 7.19 electrons, and dxy + dx²−y² − (dxz + dyz)/2 − dz² is +0.27, with z along the axis of Vzz; Co2's d orbitals hold 7.23 electrons, and dxy + dx²−y² − (dxz + dyz)/2 − dz² is +0.34, with z along the axis of Vzz. These counts move charge from anions to cations, so they compare only between sites with like neighbours, and to about 0.03 electron. A positive imbalance makes Vzz more positive, but uneven p orbitals, which aren't counted, often outweigh it.", "The remaining notes are on the crystal's structure and ground state.", "The crystal's relaxation began in space group P-3m1 with 30 atoms in the primitive cell, and didn't keep that symmetry.", "The electrons with a U may settle in several states, and this is the lowest that a search found in this cell."]}, "run_times": {"this_property": ["r²SCAN+U single point with electric field gradients (60 atoms, 60 k-points, spin-polarised): 3.4 min on 16 vCPUs (AMD EPYC).", "r²SCAN+U single point (60 atoms, 60 k-points, spin-polarised): 3.8 min on 16 vCPUs (AMD EPYC).", "Together these used 1.9 vCPU-hours."]}}